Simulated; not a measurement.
{"formula": "SrIrAlSi2", "space_group": "I-4m2", "property": "Bader charges", "method": {"name": "r²SCAN, with Bader's analysis of the density", "program": "our DFT code", "known_error": "In our tests on over 100 crystals, our DFT code's and VASP's mean charges of an element differed by 0.01 e in the median, and by about 0.3 e at most, in perchlorates, where our DFT code's match a calculation with all the electrons."}, "notes": ["A Bader charge is not an oxidation state: in a salt it's usually smaller, and in an alloy it also counts how the atoms share the space.", "Our own script averages the atoms' charges, and gives any maximum of the density on a bond between two like atoms of a non-metal or metalloid to those atoms.", "Electrons between the atoms, as in an electride, count as an atom's unless the density has a maximum there.", "The values leave out spin–orbit coupling."], "structure": {"cell": {"a": 4.083, "c": 10.788}, "sites": [["Sr", "2a", 0, 0, 0], ["Ir", "2c", 0, 0.5, 0.25], ["Al", "2d", 0, 0.5, 0.75], ["Si", "4e", 0, 0, 0.3813]], "relaxed_in": "r²SCAN", "starting_structure": "a calculated one from the Alexandria database"}, "values": {"mean_charges_e": {"Sr": 1.32, "Ir": -1.7, "Al": 1.98, "Si": -0.8}, "mean_basin_volumes_Å3": {"Sr": 16.7, "Ir": 25.3, "Al": 6.4, "Si": 20.8}}, "ground_state": {"method": "r²SCAN", "program": "our DFT code", "energy_above_hull_meV_per_atom": 76, "magnetic_order": "none"}, "run_times": {"this_property": ["Our DFT code, r²SCAN single point with Bader charges (5 atoms, 972 k-points): 16 s on 4 vCPUs (Intel Xeon)."]}}